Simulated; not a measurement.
{"formula": "Y3Ni19B10", "space_group": "C2/m", "property": "electric field gradients and quadrupole couplings", "method": {"name": "r²SCAN", "program": "our DFT code", "known_error": "In our tests on 74 crystals, 83 quadrupole couplings of various elements lay typically 10% from the measured ones, and within 25% four times in five, though small ones can be far off."}, "notes": ["The gradients are for atoms at rest. Vzz is the tensor's principal value of largest size. A coupling is the size of eQVzz/h, for the isotope's tabulated quadrupole moment Q (Stone, IAEA, INDC(NDS)-0833, 2021). A site's number counts its element's sites in the structure's order."], "caution": "Some of these results are doubtful; see the notes after them.", "values": {"sites": {"Y1": {"Vzz_1e21_V_per_m2": 3.45, "asymmetry": 0.86}, "Y2": {"Vzz_1e21_V_per_m2": 5.94, "asymmetry": 0.81}, "Ni1": {"Vzz_1e21_V_per_m2": -2.56, "asymmetry": 0.62, "isotope": "61Ni", "quadrupole_coupling_size_MHz": 10.0, "highest_NQR_line_MHz": 5.32}, "Ni2": {"Vzz_1e21_V_per_m2": 1.86, "asymmetry": 0.14, "isotope": "61Ni", "quadrupole_coupling_size_MHz": 7.27, "highest_NQR_line_MHz": 3.65}, "Ni3": {"Vzz_1e21_V_per_m2": -1.65, "asymmetry": 0.35, "isotope": "61Ni", "quadrupole_coupling_size_MHz": 6.48, "highest_NQR_line_MHz": 3.31}, "Ni4": {"Vzz_1e21_V_per_m2": -4.01, "asymmetry": 0.34, "isotope": "61Ni", "quadrupole_coupling_size_MHz": 15.7, "highest_NQR_line_MHz": 7.99}, "Ni5": {"Vzz_1e21_V_per_m2": 2.88, "asymmetry": 0.36, "isotope": "61Ni", "quadrupole_coupling_size_MHz": 11.3, "highest_NQR_line_MHz": 5.76}, "Ni6": {"Vzz_1e21_V_per_m2": 2.89, "asymmetry": 0.45, "isotope": "61Ni", "quadrupole_coupling_size_MHz": 11.3, "highest_NQR_line_MHz": 5.86}, "Ni7": {"Vzz_1e21_V_per_m2": -1.66, "asymmetry": 0.48, "isotope": "61Ni", "quadrupole_coupling_size_MHz": 6.49, "highest_NQR_line_MHz": 3.37}, "B1": {"Vzz_1e21_V_per_m2": -0.62, "asymmetry": 0.08, "Vzz_axis": "at 30° to its shortest bond (to Ni)", "isotope": "11B", "quadrupole_coupling_size_MHz": 0.606, "highest_NQR_line_MHz": 0.303}, "B2": {"Vzz_1e21_V_per_m2": 0.52, "asymmetry": 0.99, "isotope": "11B", "quadrupole_coupling_size_MHz": 0.507, "highest_NQR_line_MHz": 0.292}, "B3": {"Vzz_1e21_V_per_m2": -0.23, "asymmetry": 0.26, "Vzz_axis": "at 90° to its shortest bond (to B)", "isotope": "11B", "quadrupole_coupling_size_MHz": 0.225, "highest_NQR_line_MHz": 0.114}}}, "structure": {"cell": {"a": 13.057, "b": 8.67, "c": 5.731, "beta": 91.44}, "sites": [["Y", "2a", 0, 0, 0], ["Y", "4i", 0.3745, 0, 0.6123], ["Ni", "2c", 0, 0, 0.5], ["Ni", "4i", 0.1625, 0, 0.7012], ["Ni", "4i", 0.1839, 0, 0.2701], ["Ni", "4i", 0.3781, 0, 0.1246], ["Ni", "8j", 0.0299, 0.258, 0.6988], ["Ni", "8j", 0.1281, 0.25, 0.0741], ["Ni", "8j", 0.2183, 0.2634, 0.6986], ["B", "4g", 0, 0.382, 0], ["B", "8j", 0.1181, 0.1817, 0.43], ["B", "8j", 0.2455, 0.1038, 0.9738]], "relaxed_in": "r²SCAN", "starting_structure": "a calculated one from the Materials Project"}, "ground_state": {"method": "r²SCAN", "program": "our DFT code", "energy_above_hull_meV_per_atom": 13, "magnetic_order": "none"}, "notes_on_the_results": {"notes": ["By Löwdin's projections, B1's p orbital along the axis of Vzz holds 1.02 electrons, and the two across it 0.92 each on average; B2's p orbital along the axis of Vzz holds 0.94 electrons, and the two across it 0.99 each on average; B3's p orbital along the axis of Vzz holds 1.00 electrons, and the two across it 0.91 each on average. These counts move charge from anions to cations, so they compare only between sites with like neighbours, and to about 0.03 electron. In our tests an imbalance of under 0.2 electron followed the gradient poorly.", "The gradient at Ni1, Ni2, Ni3, Ni4, Ni5, Ni6 and Ni7 is less sure than the known error says. In our repeats of gradients over 0.3 × 10²¹ V/m² that passed our other checks, our DFT code's and VASP's sizes differed by over a quarter at 17 of 48 sites of Ni and 12 of 44 of Ir, against 4% of all others.", "At Y1, Y2, Ni1, Ni2, Ni3, Ni4, Ni5, Ni6 and Ni7, a coarser mesh of k-points may change the gradient by up to a quarter, or by 0.04 × 10²¹ V/m² where it is small.", "Where the asymmetry is near 1, Vzz's sign and axis say little."]}, "run_times": {"this_property": ["Our DFT code, r²SCAN single point with electric field gradients, 2 runs (32 atoms): 60 s (320 k-points) and 62 s (189 k-points) on 16 vCPUs (AMD EPYC).", "Our DFT code, r²SCAN single point (32 atoms, 288 k-points): 95 s on 16 vCPUs (AMD EPYC).", "Together these used 58 vCPU-minutes."]}}